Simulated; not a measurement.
{"formula": "NaGaO2", "space_group": "Pna2_1", "property": "dielectric response", "method": {"name": "r²SCAN perturbation theory, at 0 K", "program": "dft", "known_error": "In our tests against measurements, in r²SCAN, electronic permittivities of main-group and closed-shell compounds were typically 4% too high (65 crystals), and static ones under 20 were 4% off (85, mostly measured at room temperature)."}, "notes": ["The indices and the reflectance, at normal incidence, hold well below the gap and above the vibrations, and the polarisability is by Clausius and Mossotti's relation. A single permittivity is a mean over directions, and the single index and the reflectance follow from the mean electronic permittivity. The principal indices are listed lowest first, and the birefringence is their spread.", "Tensors have x along a and y in the plane of a and b, and a Born tensor is that of the atom at its site's listed position, with a row for each direction of the field. An element's sites are numbered in the structure's order.", "The listed frequencies are harmonic, at Γ and transverse, with each degenerate set given once. Stability away from Γ wasn't calculated.", "The static permittivity is for a cell that keeps its shape, so it leaves out any part from a piezoelectric strain.", "The remaining notes are on the crystal's structure and ground state.", "The gap in r²SCAN is typically 20 to 30% too narrow, by our tests."], "values": {"static_permittivity": 6.16, "electronic_permittivity": 2.9, "ionic_permittivity": 3.26, "refractive_index": 1.7, "principal_refractive_indices": [1.691, 1.704, 1.714], "birefringence": 0.024, "reflectance_below_the_gap": 0.068, "electronic_polarisability_Å3_per_formula_unit": 4.85, "static_permittivity_tensor": [[6.42, 0, 0], [0, 5.31, 0], [0, 0, 6.75]], "electronic_permittivity_tensor": [[2.94, 0, 0], [0, 2.86, 0], [0, 0, 2.9]], "born_charges_e": [{"site": "Na", "mean": 1.04, "tensor": [[1.02, 0.03, -0.01], [-0.01, 1.04, 0], [-0.02, -0.03, 1.06]]}, {"site": "Ga", "mean": 2.63, "tensor": [[2.69, -0.25, -0.06], [0.25, 2.57, -0.27], [0.09, 0.27, 2.64]]}, {"site": "O1", "mean": -1.83, "tensor": [[-1.39, -0.09, 0.13], [-0.24, -1.82, 0.46], [0.17, 0.5, -2.28]]}, {"site": "O2", "mean": -1.84, "tensor": [[-2.32, 0.49, -0.06], [0.51, -1.8, -0.07], [-0.02, -0.1, -1.41]]}], "infrared_active_frequencies_cm-1": [112, 120, 151, 163, 167, 196, 202, 203, 204, 226, 227, 245, 262, 267, 277, 289, 291, 293, 298, 335, 353, 440, 452, 469, 490, 497, 528, 651, 660, 670, 685, 751, 754], "permittivity_that_each_adds": [0.01, 0.0, 0.0, 0.01, 0.01, 0.18, 0.11, 0.0, 0.11, 0.01, 0.0, 0.0, 0.14, 0.14, 0.03, 0.2, 0.18, 0.13, 0.4, 0.24, 0.01, 0.03, 0.15, 0.27, 0.08, 0.27, 0.0, 0.02, 0.21, 0.17, 0.14, 0.0, 0.01], "other_optical_frequencies_cm-1": [108, 146, 163, 194, 217, 270, 284, 327, 437, 517, 678, 737], "highest_polar_longitudinal_frequency_cm-1": 768}, "structure": {"cell": {"a": 5.516, "b": 7.189, "c": 5.284}, "sites": [["Na", "4a", 0.0673, 0.1225, 0], ["Ga", "4a", 0.0639, 0.6262, 0.0159], ["O", "4a", 0.0398, 0.5888, 0.3617], ["O", "4a", 0.1124, 0.1632, 0.4353]], "relaxed_in": "r²SCAN", "starting_structure": "a measured one from the Crystallography Open Database"}, "ground_state": {"method": "r²SCAN", "program": "dft", "energy_above_hull_meV_per_atom": 0, "magnetic_order": "none"}, "notes_on_the_results": {"notes": ["Of the 3.26 that the ions add to the mean permittivity, 0.40 comes from the vibration at 298 cm⁻¹ (kinetic energy 69% O and 24% Na), 0.27 from that at 497 cm⁻¹ (75% O and 24% Ga) and 0.27 from that at 469 cm⁻¹ (69% O and 30% Ga). The lowest vibration that adds 0.1 or more is at 196 cm⁻¹ (75% Na and 18% Ga), and adds 0.18. The polar vibrations' mean frequency, weighted by what each adds and taken over inverse squares, is 316 cm⁻¹. That leaves out those under 196 cm⁻¹, which together add only 0.03.", "The lowest optical vibration's kinetic energy is 55% Ga, 29% O and 16% Na, and the highest one's 93% O."]}, "run_times": {"this_property": ["r²SCAN DFPT Γ-point phonons, permittivity and Born charges with their ground state (16 atoms, 48 k-points, further k-points of its own for the field's response): 1.7 min on 4 vCPUs (Intel Xeon 6975P-C)."]}}